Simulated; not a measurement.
{"formula": "LaB2C2", "space_group": "P4/mbm", "property": "Seebeck coefficient against doping and temperature", "of": {"carriers": "electrons"}, "method": {"name": "Boltzmann equation at a constant relaxation time, on HSE06's bands with spin–orbit coupling, as our own script fitted them to its levels and r²SCAN's", "program": "The DFT code and BoltzTraP2 26.3.1", "known_error": "In our tests on five undoped semimetals at 300 K, it had the wrong sign in two, and missed the measured coefficients by 8 to 79 μV/K, while it gave another, Fe₂VAl, a false gap of about 1 eV. In later tests with the DFT code on ScAs and WSi₂, whose bands overlap by over 1 eV, it had the right signs, and missed their small coefficients by up to 7 μV/K. Our only test on a doped crystal whose bands overlap by over 0.1 eV in r²SCAN was Cu₃SbSe₄, which is really a semiconductor, and there it missed measured coefficients by up to 370 μV/K."}, "notes": ["Each mass is that of one parabolic band with as many electrons and the same conductivity or Seebeck coefficient. Those are of the electrons alone, and count the undoped crystal's own among them.", "The values without an axis are for grains of all orientations side by side.", "While one sign of carrier conducts, the coefficient depends on how the relaxation time changes with energy, and not on its length. The second set of values has scattering in proportion to the density of states, which in doped crystals missed measurements by more, nearly always falling short, and sometimes had the wrong sign. Among undoped semimetals it had the measured sign in CoSi, NbP, NbAs, TaAs and ScAs, but on r²SCAN's bands not in Fe₂VAl.", "Doping only moves the Fermi level in the static crystal's bands, which is crude at 10²¹ per cm³. Phonon drag and polarons are left out, and whether the crystal can be so doped or so heated isn't calculated."], "caution": "Some of these results are doubtful; see the notes after them.", "structure": {"cell": {"a": 5.39, "c": 4}, "sites": [["La", "2a", 0, 0, 0], ["B", "4h", 0.1379, 0.6379, 0.5], ["C", "4h", 0.339, 0.839, 0.5]], "relaxed_in": "r²SCAN", "starting_structure": "a measured one from the Crystallography Open Database"}, "values": {"seebeck_coefficient_microvolt_per_K": null}, "ground_state": {"method": "r²SCAN", "program": "dft", "energy_above_hull_meV_per_atom": 0, "magnetic_order": "none"}, "notes_on_the_results": {"notes": ["The fit to HSE06's levels misses by more than our check allows. The interpolation misses further points by about 16 meV, which is more than our check allows. So the figures are only a guide, and aren't counted as this crystal's values.", "The bands are r²SCAN's, corrected by a fit to HSE06's own levels at 100 k-points. Near the edges the fit misses a point that is left out of it by about 38 meV, on average.", "The bands have an overlap of 1.93 eV, against an overlap of 1.70 eV in r²SCAN with spin–orbit coupling. A narrow gap or an overlap can change much with the method, and these results with it. HSE06 places f bands only roughly, so these results would be unreliable if the narrow f bands of La lay near a band edge, which this calculation doesn't tell.", "Within 0.3 eV of their bottom, the conduction bands have minima at R (2 valleys). Valleys with a barrier of under 15 meV between them count as one.", "BoltzTraP2 interpolated the bands from 741 k-points that symmetry leaves distinct, and misses further points in and around the overlap by about 16 meV.", "If the real crystal has a gap, even HSE06 may leave it too narrow or closed, since the structure was relaxed without one, which can move the bonds that set it.", "The undoped crystal's own electrons and holes change the coefficient by 10 μV/K or more up to 10²¹ per cm³ at 300 K, up to 10²¹ at 600 K and up to 10²¹ at 900 K, and the second set's often at heavier doping and lower temperature too. Those values hang on the overlap, and on giving electrons and holes the same relaxation time.", "The undoped values hang on the overlap, and the coefficient above all on the assumption that electrons and holes have the same relaxation time.", "The highest power factor is sought among the dopings of 10¹⁷ to 10²¹ per cm³ that give the coefficient the carriers' own sign, and leave the Fermi level within 0.5 eV of the overlap. At 300 and 600 K it is still rising at one of those limits. At 300, 600 and 900 K its coefficient is under 100 μV/K in size, so the carriers' own conduction of heat would leave a poor thermoelectric."]}, "run_times": {"this_property": ["r²SCAN+SOC single point with band energies, 11 runs (10 atoms, 432 k-points): from 9 s (bands at 12 k-points) to 19 s (bands at 126 k-points) on 16 vCPUs (AMD EPYC), summing to 2.6 min.", "Gaussian-process model of a hybrid's correction to the bands, 5 runs: 1 to 2 s each on 4 vCPUs (AMD EPYC), summing to 6 s.", "HSE06+SOC single point with band energies, 4 runs (10 atoms, 54 k-points, light settings): from 6.7 min (bands at 20 k-points) to 9.7 min (bands at 28 k-points) on 16 vCPUs (AMD EPYC), summing to 31 min.", "BoltzTraP2, band interpolation and Boltzmann transport (10 atoms, 10 bands, 741 irreducible k-points): 22 s on 4 vCPUs (AMD EPYC).", "BoltzTraP2, band interpolation and search for valleys (10 atoms, 10 bands, 741 irreducible k-points): 18 s on 4 vCPUs (AMD EPYC).", "Together these used 9.0 vCPU-hours."]}}